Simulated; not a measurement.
{"formula": "FeTe2", "space_group": "Pnnm", "property": "a calculation that gave no result", "of": "the gap in a hybrid that is tuned to an exact condition in this crystal", "method": {"name": "an optimally tuned hybrid, starting from the crystal as relaxed in r²SCAN", "program": "Our DFT code; Quantum ESPRESSO 7.5 and the patched development version 8.0dev_s227 for the tuning; Wannier90 4.0.3", "in_general": "It is a PBE-based variant of Wing et al.'s hybrid (arXiv:2012.03278). Exact exchange has a share 1/ε∞ at long range. At short range it is tuned until removing an electron from a valence Wannier function costs its level's depth. Elements beyond Ni bring spin–orbit coupling. On 16 simple solids' measured cells, ours missed measured gaps by 0.13 eV on average, 0.4 at worst, allowing for omitted zero-point motion. Quantum ESPRESSO gives the energies, Wannier90 the function, pydefect the images' term and our DFT code the bands. Our own scripts find the share and the function's level and spread, and take spin–orbit coupling and off-mesh edges from a simpler hybrid."}, "notes": ["Its times may leave out other runs that it had begun."], "structure": {"cell": {"a": 5.246, "b": 6.246, "c": 3.88}, "sites": [["Fe", "2a", 0, 0, 0], ["Te", "4g", 0.2241, 0.363, 0]], "relaxed_in": "r²SCAN", "starting_structure": "a calculated one from the Materials Project"}, "notes_on_the_results": {"notes": ["The electrons did not reach self-consistency in the tuning's supercell."]}, "run_times": {"this_calculation": ["Quantum ESPRESSO and Wannier90, range-separated hybrid ΔSCF removal energy of a Wannier function, from a neutral and a charged supercell, with its SCF unconverged (reduced cutoffs): 1.7 h on 16 vCPUs (Intel Xeon).", "Quantum ESPRESSO, PBEsol ground state, unfinished (6 atoms): 47 s on 16 vCPUs (Intel Xeon)."]}}